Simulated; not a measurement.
{"formula": "HfBi", "space_group": "P2_13", "property": "orbital make-up of the electronic states", "method": {"name": "r²SCAN, with Löwdin's projections of the states", "program": "our DFT code", "known_error": "In our tests on 61 crystals, our DFT code and VASP agreed within 0.05 eV on a centre and 1 point on a share nine times in ten, but another choice of orbitals often changes a share by 10 to 60% of itself, and typically moves a centre by 0.1 eV, or by 0.3 for an early metal's d and 0.7 for a metal's p."}, "notes": ["Our DFT code projects the states on free atoms' orbitals, made orthogonal by Löwdin's method, and our own script averages over energy, so counts and shares are approximate.", "A shell's centre is the mean energy of the middle 80% of its filled states, over all its element's atoms, and its marks are the means around their 10% and 90% points. Its count includes its share of the bonds, so a formally empty shell has one too.", "Energies are from the Fermi level, and states are counted down to −17 eV. A shell may have gaps between its marks, so its centre is a mean and needn't be a level. Weight in a distant band can pull a mark far out, and the centre too.", "Densities of states are of both spins, and are converged to about 5%, except beside narrow peaks and in dips. Those at the Fermi level are averaged over about 0.1 eV, so beside a steep edge they take in its tail.", "The rest of the states lies in shells that aren't named, such as most elements' outer s, or in no orbital, as between the atoms. Most metals' empty p shells aren't projected on, so their neighbours' counts and shares take in part of that weight.", "These states are calculated without spin–orbit coupling, which would split Bi 6p and Hf 5d."], "values": {"filled_shells": {"Hf 5d": {"electrons_per_atom": 3.2, "centre_eV": -2.14, "lower_mark_eV": -7.1, "upper_mark_eV": -0.4}, "Bi 6s": {"electrons_per_atom": 1.6, "centre_eV": -11.65, "lower_mark_eV": -12.9, "upper_mark_eV": -7.8}, "Bi 6p": {"electrons_per_atom": 3.4, "centre_eV": -3.49, "lower_mark_eV": -6.1, "upper_mark_eV": -1.3}}, "states_at_the_fermi_level_per_eV_per_atom": 0.42, "mean_states_per_eV_per_atom_in_ranges_from_the_fermi_level": {"−1.5 to 0 eV": 0.65, "−0.3 to 0 eV": 0.44, "0 to 0.3 eV": 0.36, "0 to 1.5 eV": 0.64}, "shares_at_the_fermi_level_percent": {"Hf 5d": 77, "Bi 6p": 15, "Bi 6s": 2, "the rest": 5}, "states_at_the_fermi_level_per_eV_per_atom_of_its_element": {"Hf 5d": 0.66, "Bi 6s": 0.016, "Bi 6p": 0.13}}, "structure": {"cell": {"a": 5.758}, "sites": [["Hf", "4a", 0.1067, 0.1067, 0.1067], ["Bi", "4a", 0.4061, 0.4061, 0.4061]], "relaxed_in": "r²SCAN", "starting_structure": "a guess, made by putting other elements into another crystal's structure, and relaxing or resizing it with learned potentials"}, "ground_state": {"method": "r²SCAN", "program": "our DFT code", "energy_above_hull_meV_per_atom": 23, "magnetic_order": "none"}, "notes_on_the_results": {"notes": ["Within 1.5 eV of the Fermi level the density of states, per eV and atom and averaged over about 0.1 eV, is highest (1.12) at +1.15 eV. Within 1.5 eV of the Fermi level it is lowest (0.34) at +0.25 eV.", "The remaining notes are on the crystal's structure and ground state.", "The crystal lies 23 meV per atom above another structure of this formula, one from the Materials Project in space group Cmcm."]}, "run_times": {"this_property": ["Our DFT code, r²SCAN single point with density of states (8 atoms, 6×6×6 k-mesh, 12×12×12 k-mesh for the density of states): 85 s on 4 vCPUs (AMD EPYC)."]}}